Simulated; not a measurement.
{"formula": "ErCuS2", "space_group": "Pnma", "property": "point defect", "of": {"defect": "Zr on Er's site"}, "method": {"name": "r²SCAN supercell at one k-point, searched from several starting structures in PBEsol, corrected for its size, and set against HSE06's band edges", "program": "VASP 6.6.1, with our DFT code for the band edges and the permittivity, and pydefect 0.10.1 for the correction"}, "notes": ["Charges from +1 to −3 were calculated, in a supercell of 64 atoms whose images lie 10.0 Å apart. There, at one mean-value k-point, away from Γ, VASP relaxed 21 defect structures with PBEsol, and then, with r²SCAN, the best at each charge that the defect held. A relaxation stops, often at its first step in the second functional, once it is predicted to gain under 4 meV more in the first or 8 meV in the second, and that gain is counted. One that runs out of steps may have up to 50 meV left. The size correction (after Kumagai and Oba) uses a static permittivity of 13.3 to 16.1 by axis.", "Aligned by the mean electrostatic potential, HSE06's valence-band top lies 0.63 eV below r²SCAN's, and its conduction-band bottom 0.10 eV above r²SCAN's, whose gap is 1.93 eV with the supercell's settings. The 4f electrons of Er are held in the core, so any band edge, level or trapping that they would bring is left out. Unless it is said below, a deep level stays put while those edges move, so its depth changes by that edge's shift.", "Where Zr has a partly filled d or f shell, its levels are less sure, since r²SCAN misplaces such a shell.", "The remaining notes are on the crystal's structure and ground state.", "Er is calculated as trivalent, with its 4f electrons held in the core, so their moment and levels are left out. Its PAW file is pslibrary's, regenerated with an added f projector that was set by agreement with VASP.", "r²SCAN puts Cu's and Ag's filled d levels too high, so such a compound's gap is typically 0.6 to 1.1 eV too narrow, and can close."], "caution": "Some of these results are doubtful; see the notes after them.", "values": {"host_band_gap_eV": 2.66, "stable_charges": [1, 0], "further_charges_may_be_stable": true, "transition_levels": [{"charges": "+1/0", "above_valence_band_eV": 1.81, "below_conduction_band_eV": 0.85, "kind": "electron localised at the defect"}], "formation_energy_with_fermi_level_at_valence_band_top_eV": {"+1": -0.86, "0": 0.95, "-1": 3.62, "-2": 6.43, "-3": 9.57}, "formation_energy_with_fermi_level_in_mid_gap_eV": 0.47, "growth_for_these_energies": {"favours_the_defect": "most", "chemical_potentials_from_elements_at_0_K_eV": {"Zr": -3.73, "Er": -4.76}, "in_equilibrium_with": ["elemental Cu", "solid CuZr₂S₄ from the Materials Project"]}, "unpaired_electrons_outside_4f_shells": {"+1": 0, "0": 1}, "capture_of_a_carrier": {"charge_before": 0, "captures": "hole", "zero_phonon_line_eV": 1.81, "relaxation_energy_eV": 0.26, "mean_phonon_energy_meV": 32, "huang_rhys_factor": 8.0, "classical_barrier_to_nonradiative_capture_eV": 2.31, "emission_peak_if_radiative_eV": 1.55, "emission_width_at_300_K_eV": 0.29}}, "structure": {"cell": {"a": 13.278, "b": 3.911, "c": 6.214}, "sites": [["Er", "4c", 0.1341, 0.25, 0.0003], ["Cu", "4c", 0.4556, 0.25, 0.1215], ["S", "4c", 0.2956, 0.25, 0.2595], ["S", "4c", 0.4603, 0.25, 0.744]], "relaxed_in": "r²SCAN", "starting_structure": "a measured one from the Crystallography Open Database"}, "ground_state": {"method": "r²SCAN", "program": "our DFT code", "energy_above_hull_meV_per_atom": 0, "magnetic_order_without_4f_moments": "none"}, "notes_on_the_results": {"notes": ["At the level (+1/0) the electron is localised on a single Zr (one with 6 S neighbours). Its energy is taken from the orbital that it fills, in the distorted cell with that orbital empty, since r²SCAN would spread it out, and moves with the conduction-band bottom from r²SCAN to HSE06. It isn't known whether the defect can turn negative, since no starting structure put a second electron into the first one's distortion.", "At a charge of +1, it has 6 S at 2.53 to 2.71 Å, where Er had 6 S at 2.63 to 2.77 Å. At a charge of 0 the defect has the localised electron. 63% of its orbital is on one Zr. The Zr's 6 bonds to S, of 2.53 to 2.71 Å, lengthen by between 0.00 and 0.05 Å. Farther out, two Er at 3.91 Å move most, by 0.08 Å inwards.", "At a charge of 0 the defect can capture a hole from the valence-band top, which frees 1.81 eV. The atoms then move, by 2.0 amu^½ Å in mass-weighted distance, and give 0.26 eV to phonons, so the emission peaks at 1.55 eV. Of that relaxation, 0.12 eV is the correction for the cell's size, mostly for the ions' polarisation beyond it. The motion and its forces are only those within the cell. By the forces that set off that motion, the phonons' mean energy is 32 meV, and so the Huang–Rhys factor is 8.0. That makes the band 0.22 eV wide at half its height in the cold, and 0.29 eV at 300 K. The two states' parabolas cross 2.3 eV up, which is the classical barrier to capture without light. Any error in HSE06's gap passes into these energies. Stiff modes rule the phonons' mean energy, so the Huang–Rhys factor is a lower bound. In our tests in GaN, this method's emission peaks were 0.15 to 0.9 eV too low.", "With the Fermi level less than 0.86 eV above the valence-band top its energy is below zero, so it would form until it had pushed the Fermi level back.", "Only the nearest neighbours are listed, so longer bonds may be left out. HSE06 often makes so wide a gap too narrow, by a few tenths of an eV or, in the widest, by over 2 eV, so levels may lie further from one edge or both than is given, and one just inside the true gap may be missed. The edges' error also passes into the formation energies of charged states, and of those with a shallow or localised carrier."], "on_the_method": {"known_error": "Twenty donors' levels were 0.15 eV from measured ones on average, but the seven deeper than 0.1 eV were 0.4 off and the worst 1.4; formation energies were 0.5 eV off for Schottky and Frenkel pairs, nearly all in halides, and a like calculation of neutral oxygen vacancies was 0.8 eV off."}}, "run_times": {"this_property": ["Our DFT code, r²SCAN single point (16 atoms, 30 k-points): 10 s on 4 vCPUs (AMD EPYC).", "Our DFT code, HSE06 single point with band energies (16 atoms, 30 k-points, bands at 4 k-points): 2.3 min on 16 vCPUs (AMD EPYC).", "Our DFT code, r²SCAN single point with band energies (16 atoms, 64 k-points, bands at 4 k-points): 19 s on 4 vCPUs (AMD EPYC).", "Our DFT code, r²SCAN DFPT Γ-point phonons, permittivity and Born charges with their ground state (16 atoms, 48 k-points, 384-point k-mesh for the field's response in a reduced basis): 8.5 min on 16 vCPUs (AMD EPYC).", "pydefect, finite-size charge corrections, 29 runs: 1 to 3 s each on 4 vCPUs (AMD EPYC), summing to 54 s.", "Its runs, timed or not, include those on the perfect crystal, and any on an element, but not those behind its hull of competing phases."]}}